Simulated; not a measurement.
{"formula": "Cd5TeS4", "space_group": "I-4m2", "property": "surface energy and band edges", "of": {"face": "(1 0 1)", "terminations": ["Cd, with S at 0.20 Å and Cd at 0.91 Å beneath it as cut", "S, with Cd at 0.20 Å and Te at 0.86 Å beneath it as cut"]}, "method": {"name": "r²SCAN+rVV10 on a slab", "program": "dft"}, "notes": ["The cut breaks 6.3 Cd–S (2.54 to 2.55 Å) and 1.6 Cd–Te (2.78 Å) bonds per nm², for the two new faces together.", "The slab's two sides differ, so its energy and stress are their means, and any pair of numbers is in the order of the terminations.", "The slab is bare and stoichiometric. A learned potential (PET-OMat) chose its cut.", "The values leave out spin–orbit coupling.", "The remaining notes are on the crystal's structure and ground state.", "Without spin–orbit coupling, a narrow gap in r²SCAN+rVV10 of a compound of Sb, Te, Hg or Tl can be too wide as well as too narrow.", "With spin–orbit coupling a gap in r²SCAN+rVV10 is usually too narrow, so it needn't be nearer the real one than the gap without."], "caution": "Some of these results are doubtful; see the notes after them.", "structure": {"cell": {"a": 4.256, "c": 29.538}, "sites": [["Cd", "2a", 0, 0, 0], ["Cd", "4e", 0, 0, 0.1896], ["Cd", "4e", 0, 0, 0.4056], ["Te", "2c", 0, 0.5, 0.25], ["S", "4f", 0, 0.5, 0.0472], ["S", "4f", 0, 0.5, 0.6418]], "relaxed_in": "r²SCAN+rVV10", "starting_structure": "a calculated one from the Materials Project", "slab": {"atoms": 50, "thickness_A": 21.1, "surface_cell": {"a": 4.26, "b": 15.07, "gamma": 98.1}}}, "values": {"mean_surface_energy_J_per_m2": null, "ionisation_energy_eV": null, "electron_affinity_eV": null}, "ground_state": {"method": "r²SCAN+rVV10", "program": "dft", "energy_above_hull_meV_per_atom": 23, "magnetic_order": "none"}, "notes_on_the_results": {"notes": ["As cut, the slab seems to have an electric field inside, from a polar cut or from charge that passes between its sides, and it wasn't relaxed. Another termination of this face needn't have one. Such a field tilts a slab's levels, and makes its energy depend on its thickness. So its figures are unreliable, and none is given as a value.", "The remaining notes are on the crystal's structure and ground state.", "Learned potentials relaxed some other structures of this formula and put them higher, and DFT didn't calculate them, so one may still be lower."], "on_the_method": {"known_error": "None applies, since it gives no value."}}, "run_times": {"this_property": ["The learned potential PET-OMat, first guess at the structure, which DFT may not use (10 atoms): 12 s on 4 vCPUs (AMD EPYC).", "The learned potential PET-OMat, screening and relaxations of candidate slabs, 4 runs (at most 128 atoms): from 34 s (1 face) to 8.9 min (14 faces) on 16 vCPUs, summing to 11 min.", "r²SCAN+rVV10 relaxation in a fixed cell, 5 runs (cell with vacuum): from 32 s (20 atoms, 16 k-points, 4 steps) to 3.6 min (80 atoms, 8 k-points, 5 steps) on 16 vCPUs, summing to 8.9 min.", "r²SCAN+rVV10 relaxation in a fixed cell (50 atoms, 6 k-points, cell with vacuum, 5 steps): 3.5 min on 4 vCPUs (Intel Xeon 6975P-C).", "r²SCAN+rVV10 single point, 9 runs: from 22 s (20 atoms, 9 k-points, cell with vacuum) to 4.8 min (50 atoms, 10 k-points, cell with vacuum) on 4 vCPUs, summing to 15 min.", "r²SCAN+rVV10 single point, 11 runs: from 25 s (50 atoms, 3 k-points, cell with vacuum) to 3.3 min (50 atoms, 52 k-points, cell with vacuum) on 16 vCPUs (AMD EPYC), summing to 15 min.", "r²SCAN+rVV10 single point with band energies, 3 runs (cell with vacuum): from 82 s (40 atoms, 25 k-points, bands at 20 k-points) to 4.8 min (80 atoms, 7 k-points, bands at 15 k-points) on 16 vCPUs (AMD EPYC), summing to 11 min.", "r²SCAN+rVV10 single point with band energies (10 atoms, 81 k-points, bands at 1 k-point): 15 s on 4 vCPUs (AMD EPYC).", "HSE06 single point with band energies (10 atoms, 81 k-points, bands at 1 k-point): 49 s on 16 vCPUs (AMD EPYC).", "HSE06 single point (50 atoms, 3 k-points, cell with vacuum): 46 min on 32 vCPUs (AMD EPYC).", "HSE06 single point, 2 runs (cell with vacuum): 7.8 min (20 atoms, 9 k-points) and 88 min (50 atoms, 4 k-points) on 16 vCPUs (AMD EPYC).", "Together these used 64 vCPU-hours.", "These runs were for 5 cuts of its faces together."]}}